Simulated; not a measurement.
{"formula": "Cu2BeSiSe4", "space_group": "I-42m", "property": "refractive index and optical absorption", "method": {"name": "r²SCAN by independent particles, moved to HSE06's gap, without excitons, local fields, phonons or spin–orbit coupling", "program": "dft", "known_error": "In our tests on 54 crystals with direct gaps over 1.2 eV, it missed the refractive index measured below the gap by 3% on average, while Abbe numbers were about a quarter too high, and absorption near the edge was often only half the measured."}, "notes": ["The onsets share the error of HSE06's gap. In our tests on 80 compounds of Cu or Ag, HSE06 missed the measured gap by 0.35 eV on average, and was usually too narrow.", "The remaining notes are on the crystal's structure and ground state.", "Another structure of this formula, one from our own calculations in space group I-4, lies 34 meV per atom below the crystal.", "r²SCAN puts Cu's and Ag's filled d levels too high, so such a compound's gap is typically 0.6 to 1.1 eV too narrow, and can close."], "caution": "Some of these results are doubtful; see the notes after them.", "values": {"refractive_index_at_long_wavelengths": 2.69, "electronic_permittivity": 7.23, "refractive_index_at_589_nm": 2.99, "refractive_index_at_589_nm_by_polarisation": {"across c": 2.93, "along c": 3.09}, "birefringence_at_long_wavelengths": 0.117, "birefringence_at_589_nm": 0.158, "abbe_number": null, "onset_of_direct_absorption_at_1_per_μm_eV": 1.8, "onset_above_band_gap_eV": 0.09, "onset_of_direct_absorption_at_10_per_μm_eV": 2.95, "direct_absorption_at_589_nm_per_μm": 2.7, "efficiency_of_an_ideal_solar_cell_0.5_μm_thick_by_direct_absorption_percent": 24.4}, "structure": {"cell": {"a": 5.312, "c": 11.176}, "sites": [["Cu", "4d", 0, 0.5, 0.25], ["Be", "2a", 0, 0, 0], ["Si", "2b", 0, 0, 0.5], ["Se", "8i", 0.247, 0.247, 0.1187]], "relaxed_in": "r²SCAN", "starting_structure": "a calculated one, made by putting other elements into a structure from the Materials Project or the Crystallography Open Database and relaxing it with the learned potential PET-OMat"}, "ground_state": {"method": "r²SCAN", "program": "dft", "energy_above_hull_meV_per_atom": 37, "magnetic_order": "none"}, "notes_on_the_results": {"notes": ["Every transition is moved up by 0.73 eV, which makes the least direct gap 1.75 eV, as in HSE06. The band gap in HSE06 is 1.71 eV, and without phonons nothing is absorbed between the two.", "The transition across r²SCAN's least direct gap, at Γ, is allowed: its Kane energy 2|p|²/m is 2.18 eV, as a mean over polarisations (3.3 across c and 0.00 along c). That is summed over the 2 transitions within about 0.03 eV of the lowest.", "Some polarisation reaches 1 per μm at 1.77 eV, and at 2.22 eV all of them do, a spread of 0.45 eV. By axis, it is first reached at 1.77 eV across c and 2.22 eV along c.", "Up to 9 eV, the mean ε₂, smoothed, has peaks of 8.0 at 4.5 eV and 11 at 7.3 eV.", "Light of 589 nm lies above the direct gap, so the index there is the real part of a complex one, which we haven't tested and which can change fast with the wavelength. The mean index rises by 0.0398 from 656 to 486 nm, for an Abbe number of 49.9, which doesn't count, since the crystal absorbs at or near those wavelengths.", "Sunlight (AM1.5G) offers 22.3 mA/cm² above the band gap of 1.71 eV, of which a film 500 nm thick on a mirror, with no reflection at its front, absorbs 18.9. With only the radiative loss of a perfect absorber with that gap, a film's efficiency would be 24.4%.", "Spin–orbit coupling, which is left out, narrows the band gap by 0.05 eV, and may move the onsets by as much."]}, "run_times": {"this_property": ["HSE06 single point with band energies (8 atoms, 5×5×5 k-mesh, bands at 5 k-points): 23 s on 16 vCPUs (AMD EPYC).", "r²SCAN single point with independent-particle optics, 2 runs (8 atoms, 147 k-points): 11 s (1 k-point for the optics, 12 empty bands) and 69 s (32 empty bands) on 4 vCPUs (AMD EPYC).", "Together these used 11 vCPU-minutes."]}}